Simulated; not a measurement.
{"formula": "AuSe", "space_group": "C2/c", "property": "Mössbauer parameters", "of": {"nucleus": "197Au"}, "method": {"name": "r²SCAN", "program": "dft", "known_error": "Those of linear gold(I) were 11 to 38% too small, and those of square-planar gold(III) up to 1.9 mm/s off, most of all where the measured one is near zero."}, "notes": ["Spin–orbit coupling is left out, which can move the gradients at and beside Au. In our tests it moved some heavy elements' by next to nothing, and Bi's in Bi₂Se₃ by over half.", "Where the asymmetry is near 1, the signs and Vzz's axis say little."], "caution": "The crystal's structure or ground state is in some doubt; see the notes after the results.", "values": {"sites": {"Au": {"isomer_shift_mm_per_s": null, "quadrupole_splitting_mm_per_s": -3.42, "Vzz_1e21_V_per_m2": -29.1, "asymmetry": 0.82, "Vzz_axis": "towards a neighbouring Se"}}}, "structure": {"cell": {"a": 6.171, "b": 4.764, "c": 6.597, "beta": 109.6}, "sites": [["Au", "4c", 0.25, 0.25, 0], ["Se", "4e", 0, 0.1017, 0.25]], "relaxed_in": "r²SCAN", "starting_structure": "a calculated one from the Alexandria database"}, "ground_state": {"method": "r²SCAN", "program": "dft", "energy_above_hull_meV_per_atom": 33, "magnetic_order": "none"}, "notes_on_the_results": {"notes": ["The parameters are for atoms at rest. Velocities are for the γ ray of 77.3 keV. The splitting has the sign of eQVzz, for the ground level's tabulated quadrupole moment Q of +547 mb (Stone, IAEA, INDC(NDS)-0833, 2021).", "At Au the isomer shift comes out as +1.35 mm/s.", "By Löwdin's projections in the DFT code, Au's d orbitals hold 9.59 electrons, and dxy + dx²−y² − (dxz + dyz)/2 − dz² is +0.18, with z along the axis of Vzz. These counts move charge from anions to cations, so they compare only between sites with like neighbours, and to about 0.03 electron. A positive imbalance makes Vzz more positive, but uneven p orbitals, which aren't counted, often outweigh it.", "The isomer shift is against a source in Pt, from the density at the nucleus by a straight line that is fitted to the measured shifts of 12 sites. It misses those by nearly a fifth of their range, so the shift isn't given as a value.", "The remaining notes are on the crystal's structure and ground state.", "The crystal lies 33 meV per atom above another structure of this formula, a measured one (COD 1510294) in space group C2/m."]}, "run_times": {"this_property": ["r²SCAN single point with electric field gradients (4 atoms, 11,232 k-points): 68 s on 16 vCPUs (Intel Xeon).", "r²SCAN single point with electric field gradients on a coarser k-mesh as a check (4 atoms, 4,536 k-points): 3.4 min on 4 vCPUs (Intel Xeon).", "r²SCAN single point (4 atoms, 2,400 k-points): 27 s on 16 vCPUs (AMD EPYC).", "Together these used 39 vCPU-minutes."]}}